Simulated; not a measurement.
{"formula": "Na4MgGe2Se6", "space_group": "C2", "property": "infrared spectrum", "method": {"name": "r²SCAN, from the harmonic vibrations at Γ and the Born charges", "program": "dft", "known_error": "In our tests of r²SCAN on 200 measured infrared and Raman lines of 41 crystals, half of the frequencies were within 1.6% and nine in ten within 7%, soft ones worst, but no intensity was compared with a measurement."}, "notes": ["By symmetry, the optical modes are 16A + 20B, seen in both Raman and infrared spectra.", "Only a few kinds of bond are examined in naming a mode's motion, so it may also stretch others.", "The lines are at their harmonic, transverse frequencies. Stability away from Γ wasn't calculated. Intensities are areas, averaged over directions and for a mole of the formula as it's written. A relative one has the largest as 100. Brackets give the direction of the field that is absorbed. Only the main shares of the kinetic energy are given.", "The remaining notes are on the crystal's structure and ground state.", "The gap in r²SCAN is typically 20 to 30% too narrow, by our tests."], "structure": {"cell": {"a": 7.74, "b": 11.987, "c": 7.103, "beta": 106.85}, "sites": [["Na", "2a", 0, 0, 0], ["Na", "2a", 0, 0.3093, 0], ["Na", "2a", 0, 0.6753, 0], ["Na", "2b", 0, 0.8465, 0.5], ["Mg", "2b", 0, 0.485, 0.5], ["Ge", "4c", 0.1627, 0.1617, 0.5562], ["Se", "4c", 0.2255, 0.504, 0.2507], ["Se", "4c", 0.2292, 0.6507, 0.7207], ["Se", "4c", 0.2326, 0.3313, 0.7354]], "relaxed_in": "r²SCAN", "starting_structure": "a calculated one from the Materials Project"}, "values": {"infrared_active_lines": 36, "strongest_line_cm-1": 189, "its_intensity_km_per_mol": 331, "total_intensity_km_per_mol": 2611, "highest_polar_longitudinal_frequency_cm-1": 323, "lines": [{"frequency_cm-1": 73, "symmetry": "A (∥ b)", "relative_intensity": 0, "raman_active": true, "kinetic_energy": "Se 88%"}, {"frequency_cm-1": 73, "symmetry": "B (⊥ b)", "relative_intensity": 0, "raman_active": true, "kinetic_energy": "Se 81%"}, {"frequency_cm-1": 78, "symmetry": "B (⊥ b)", "relative_intensity": 0, "raman_active": true, "kinetic_energy": "Se 73%", "motion": "turns Ge₂Se₆ groups"}, {"frequency_cm-1": 81, "symmetry": "A (∥ b)", "relative_intensity": 0, "raman_active": true, "kinetic_energy": "Se 84%"}, {"frequency_cm-1": 81, "symmetry": "B (⊥ b)", "relative_intensity": 0, "raman_active": true, "kinetic_energy": "Se 82%", "motion": "turns Ge₂Se₆ groups"}, {"frequency_cm-1": 89, "symmetry": "B (⊥ b)", "relative_intensity": 0, "raman_active": true, "kinetic_energy": "Se 68%, Na 21%", "motion": "bends Ge₂Se₆ groups"}, {"frequency_cm-1": 91, "symmetry": "A (∥ b)", "relative_intensity": 3, "raman_active": true, "kinetic_energy": "Se 76%, Na 21%", "motion": "bends Ge₂Se₆ groups"}, {"frequency_cm-1": 97, "symmetry": "B (⊥ b)", "relative_intensity": 0, "raman_active": true, "kinetic_energy": "Na 43%, Se 42%"}, {"frequency_cm-1": 103, "symmetry": "A (∥ b)", "relative_intensity": 25, "raman_active": true, "kinetic_energy": "Na 63%, Se 28%"}, {"frequency_cm-1": 105, "symmetry": "B (⊥ b)", "relative_intensity": 23, "raman_active": true, "kinetic_energy": "Na 54%, Se 34%"}, {"frequency_cm-1": 112, "symmetry": "B (⊥ b)", "relative_intensity": 10, "raman_active": true, "kinetic_energy": "Se 37%, Na 35%, Ge 26%", "motion": "bends Ge₂Se₆ groups"}, {"frequency_cm-1": 112, "symmetry": "A (∥ b)", "relative_intensity": 5, "raman_active": true, "kinetic_energy": "Se 60%, Na 26%", "motion": "bends Ge₂Se₆ groups"}, {"frequency_cm-1": 115, "symmetry": "B (⊥ b)", "relative_intensity": 27, "raman_active": true, "kinetic_energy": "Na 70%, Se 20%"}, {"frequency_cm-1": 115, "symmetry": "A (∥ b)", "relative_intensity": 0, "raman_active": true, "kinetic_energy": "Se 80%", "motion": "bends Ge₂Se₆ groups"}, {"frequency_cm-1": 121, "symmetry": "B (⊥ b)", "relative_intensity": 53, "raman_active": true, "kinetic_energy": "Se 46%, Na 31%"}, {"frequency_cm-1": 125, "symmetry": "A (∥ b)", "relative_intensity": 16, "raman_active": true, "kinetic_energy": "Se 82%", "motion": "bends Ge₂Se₆ groups"}, {"frequency_cm-1": 129, "symmetry": "B (⊥ b)", "relative_intensity": 5, "raman_active": true, "kinetic_energy": "Na 63%, Se 23%"}, {"frequency_cm-1": 135, "symmetry": "A (∥ b)", "relative_intensity": 1, "raman_active": true, "kinetic_energy": "Se 82%", "motion": "bends Ge₂Se₆ groups"}, {"frequency_cm-1": 140, "symmetry": "A (∥ b)", "relative_intensity": 3, "raman_active": true, "kinetic_energy": "Na 81%, Se 18%"}, {"frequency_cm-1": 143, "symmetry": "B (⊥ b)", "relative_intensity": 39, "raman_active": true, "kinetic_energy": "Na 64%, Se 22%"}, {"frequency_cm-1": 150, "symmetry": "A (∥ b)", "relative_intensity": 39, "raman_active": true, "kinetic_energy": "Na 76%, Se 23%"}, {"frequency_cm-1": 151, "symmetry": "B (⊥ b)", "relative_intensity": 35, "raman_active": true, "kinetic_energy": "Na 72%, Se 20%"}, {"frequency_cm-1": 158, "symmetry": "B (⊥ b)", "relative_intensity": 44, "raman_active": true, "kinetic_energy": "Na 87%"}, {"frequency_cm-1": 159, "symmetry": "A (∥ b)", "relative_intensity": 17, "raman_active": true, "kinetic_energy": "Na 75%, Se 22%"}, {"frequency_cm-1": 171, "symmetry": "B (⊥ b)", "relative_intensity": 52, "raman_active": true, "kinetic_energy": "Na 49%, Mg 29%, Se 22%"}, {"frequency_cm-1": 175, "symmetry": "B (⊥ b)", "relative_intensity": 19, "raman_active": true, "kinetic_energy": "Na 65%, Se 19%, Mg 15%"}, {"frequency_cm-1": 183, "symmetry": "B (⊥ b)", "relative_intensity": 59, "raman_active": true, "kinetic_energy": "Na 58%, Mg 22%, Se 19%"}, {"frequency_cm-1": 189, "symmetry": "A (∥ b)", "relative_intensity": 100, "raman_active": true, "kinetic_energy": "Mg 70%, Se 25%", "motion": "stretches Mg–Se"}, {"frequency_cm-1": 193, "symmetry": "A (∥ b)", "relative_intensity": 10, "raman_active": true, "kinetic_energy": "Se 80%"}, {"frequency_cm-1": 195, "symmetry": "B (⊥ b)", "relative_intensity": 38, "raman_active": true, "kinetic_energy": "Mg 59%, Se 29%", "motion": "stretches Mg–Se"}, {"frequency_cm-1": 222, "symmetry": "B (⊥ b)", "relative_intensity": 22, "raman_active": true, "kinetic_energy": "Se 63%, Ge 24%", "motion": "stretches Ge–Se symmetrically"}, {"frequency_cm-1": 275, "symmetry": "A (∥ b)", "relative_intensity": 34, "raman_active": true, "kinetic_energy": "Ge 61%, Se 34%", "motion": "stretches Ge–Se antisymmetrically"}, {"frequency_cm-1": 278, "symmetry": "A (∥ b)", "relative_intensity": 39, "raman_active": true, "kinetic_energy": "Ge 58%, Se 40%", "motion": "stretches Ge–Se antisymmetrically"}, {"frequency_cm-1": 280, "symmetry": "B (⊥ b)", "relative_intensity": 0, "raman_active": true, "kinetic_energy": "Ge 59%, Se 33%", "motion": "stretches Ge–Se antisymmetrically"}, {"frequency_cm-1": 298, "symmetry": "B (⊥ b)", "relative_intensity": 61, "raman_active": true, "kinetic_energy": "Ge 54%, Se 34%", "motion": "stretches Ge–Se antisymmetrically"}, {"frequency_cm-1": 321, "symmetry": "A (∥ b)", "relative_intensity": 5, "raman_active": true, "kinetic_energy": "Ge 86%", "motion": "stretches Ge–Se"}]}, "ground_state": {"method": "r²SCAN", "program": "dft", "energy_above_hull_meV_per_atom": 0, "magnetic_order": "none"}, "notes_on_the_results": {"notes": ["The Born charges, as means over directions and each element's atoms, are 1.23 for Na, 2.21 for Mg, 1.96 for Ge and −1.84 for Se. A line's dipole needn't follow from the mean Born charges, since their principal values run from 0.56 to 1.63 for Na, from 1.30 to 2.68 for Mg, from 1.49 to 2.61 for Ge and from −2.62 to −1.22 for Se."]}, "run_times": {"this_property": ["r²SCAN DFPT Γ-point phonons, permittivity and Born charges with their ground state (13 atoms, 48 k-points, further k-points of its own for the field's response): 69 s on 16 vCPUs (AMD EPYC)."]}}